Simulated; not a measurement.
{"formula": "AgGa3As2Se2", "space_group": "P-4m2", "property": "point defect", "of": {"defect": "interstitial H"}, "method": {"name": "r²SCAN supercell at one k-point, searched from several starting structures in PBEsol, corrected for its size, and set against HSE06's band edges", "program": "VASP 6.6.1, with our DFT code for the band edges and the permittivity, and pydefect 0.10.1 for the correction", "known_error": "Hydrogen's levels were 0.07 eV from measured ones on average in eight semiconductors; formation energies were 0.5 eV off for Schottky and Frenkel pairs, nearly all in halides, and a like calculation of neutral oxygen vacancies was 0.8 eV off."}, "notes": ["H₂ is taken as no richer than at 1000 K and 1 bar, and all else is at 0 K.", "The remaining notes are on the crystal's structure and ground state.", "r²SCAN puts Cu's and Ag's filled d levels too high, so such a compound's gap is typically 0.6 to 1.1 eV too narrow, and can close."], "caution": "Some of these results are doubtful; see the notes after them.", "values": {"host_band_gap_eV": 0.94, "stable_charges": [1, -1], "further_charges_may_be_stable": true, "transition_levels": [{"charges": "+1/-1", "above_valence_band_eV": 0.92, "below_conduction_band_eV": 0.02}], "formation_energy_with_fermi_level_at_valence_band_top_eV": {"+1": 1.01, "-1": 2.85}, "formation_energy_with_fermi_level_in_mid_gap_eV": 1.49, "growth_for_these_energies": {"favours_the_defect": "most", "chemical_potentials_from_elements_at_0_K_eV": {"H": -0.71}, "in_equilibrium_with": ["H₂ gas at 1000 K and 1 bar"]}}, "structure": {"cell": {"a": 3.992, "c": 11.979}, "sites": [["Ag", "1a", 0, 0, 0], ["Ga", "1d", 0, 0, 0.5], ["Ga", "2f", 0.5, 0.5, 0.2637], ["As", "2g", 0, 0.5, 0.3815], ["Se", "2g", 0, 0.5, 0.855]], "relaxed_in": "r²SCAN", "starting_structure": "a calculated one, made by putting other elements into a structure from the Materials Project or the Crystallography Open Database and relaxing it with the learned potential PET-OMat"}, "ground_state": {"method": "r²SCAN", "program": "our DFT code", "energy_above_hull_meV_per_atom": 16, "magnetic_order": "none"}, "notes_on_the_results": {"notes": ["Charges from +1 to −1 were calculated, in a supercell of 64 atoms whose images lie 11.3 Å apart. There, at one mean-value k-point, away from Γ, VASP relaxed twelve defect structures with PBEsol, and then, with r²SCAN, the best at each charge that the defect held. A relaxation stops, often at its first step in the second functional, once it is predicted to gain under 4 meV more in the first or 8 meV in the second, and that gain is counted. One that runs out of steps may have up to 50 meV left. The size correction (after Kumagai and Oba) uses a static permittivity of 10.4 to 11.9 by axis, from our DFT code's perturbation theory with r²SCAN. That functional gives this crystal a direct gap of only 0.45 eV, so the permittivity is a rough one, from a coarse k-mesh that avoids the points of high symmetry.", "Aligned by the mean electrostatic potential, HSE06's valence-band top lies 0.28 eV below r²SCAN's, and its conduction-band bottom 0.24 eV above r²SCAN's, whose gap is 0.42 eV with the supercell's settings. Unless it is said below, a deep level stays put while those edges move, so its depth changes by that edge's shift.", "The level (+1/−1) takes more than one electron at once, but there the charge 0 lies 0.01 eV higher by a hydrogen-like estimate, so near that a negative U isn't shown.", "At a charge of +1, it has 1 Se at 1.50 Å, and one Ag atom has moved 0.9 Å away from it. At a charge of −1, it has 1 Ga at 1.60 Å, and one Ga atom has moved 0.7 Å towards it.", "The level (+1/−1) lies inside r²SCAN's own conduction band, and would leave the gap if it moved with that edge to HSE06's. The level (+1/−1) lies so near the conduction-band bottom that the charge −1 may not be stable. Only its likeliest places were calculated, so a lower one may have been missed. Only the nearest neighbours are listed, so longer bonds may be left out."]}, "run_times": {"this_property": ["Our DFT code, r²SCAN single point (8 atoms, 50 k-points): 8 s on 4 vCPUs (AMD EPYC).", "Our DFT code, HSE06 single point with band energies (8 atoms, 147 k-points, bands at 1 k-point): 65 s on 16 vCPUs (AMD EPYC).", "Our DFT code, HSE06 single point (8 atoms, 147 k-points): 44 s on 16 vCPUs (AMD EPYC).", "Our DFT code, r²SCAN single point with band energies (8 atoms, 150 k-points, bands at 4 k-points): 10 s on 4 vCPUs (AMD EPYC).", "Our DFT code, r²SCAN DFPT permittivity and Born charges with their ground state (8 atoms, 50 k-points): 4.7 min on 4 vCPUs (AMD EPYC).", "Our DFT code, r²SCAN DFPT Γ-point phonons with their ground state (8 atoms, 50 k-points): 18 min on 4 vCPUs (AMD EPYC).", "pydefect, finite-size charge corrections, 12 runs: 2 to 4 s each on 4 vCPUs, summing to 34 s.", "Its runs, timed or not, include those on the perfect crystal, and any on an element, but not those behind its hull of competing phases."]}}